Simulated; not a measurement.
{"step": "MoCl4* → MoCl3* + Cl*", "covered_by": "NH*, 12 in the cell, or 10.7 a nm²", "face": "Mo(110)", "about": "Part of a network of reactions for the thermal atomic layer deposition of Mo on itself. The slab was cut from the crystal at rev-vdW-DF2's lattice (a = 3.149 Å), and is 6.7 Å thick, with its lowest 50% of atoms held. In rev-vdW-DF2's tests of this slab with Cl, CO and an adatom, a finer k-mesh than the energies' moved an energy of adsorption by up to 0.03 eV (1.5%), a wider cell (where the site was the same) by 0.02 eV (0.8%), and more held layers by 0.02 eV (0.9%), where the percentages are of those energies' mean size. ", "method": "Plane-wave PAW DFT in our DFT code. rev-vdW-DF2 made the structures and vibrations, from starts that learned potentials proposed, and r²SCAN+rVV10, optB88-vdW and RPBE are single points on those structures. optB88-vdW is close kin to rev-vdW-DF2, so their agreement shows little. RPBE has no dispersion, so it binds large fragments too weakly, to the slab and to each other. A star marks what is adsorbed. Energies are electronic, with no zero-point energy unless they say so. PET-MAD ran with D3 dispersion. The slab is Mo64, with its lowest 32 atoms held, in a cell of 1.12 nm² by 25 Å, with a dipole correction. Its k-mesh is 2×2 shifted for structures and 3×3 for energies, which are extrapolated from a Gaussian smearing of 0.2 eV. Each energy had a search for lower electronic states. rev-vdW-DF2's also tested for a magnet, and the other methods have spin only where it found one. In a bond or a structure the slab's atoms are marked (s) and the layer's (l), and z is from the slab's highest atom under the layer alone. Atoms count as bonded within 1.22 times the sum of their covalent radii plus 0.1 Å, and hollows of different stacking aren't told apart. Wavenumbers are with the slab held still, so by the reduced mass the stretch of a bond to one of its atoms is too low, by up to about half where that atom is much the lighter. The layer is held still too, so the stretch of a heavy atom's bond to one of its light atoms can be several times too low. The layer's copies are spectators, and whatever the equation names is added to them. Every structure has that same count, which stay whole on the slab but are arranged anew, and its energy is taken against the layer alone, as its own search arranged it, which needn't be the lowest way. What is added can squeeze the spectators into the rest of a small cell, which can cost more than on a wide face at this coverage. Only a metal atom that is added, bare or in a complex, may bond to spectators, and not if one of its ligands is their like. Any other bond to one counts as another species, and so as another step. Whether such a layer would form, or last at a process's temperature, isn't tested here. Each reactant and product is at its lowest found, in a cell of its own with the whole layer. But MoCl4* was sought by landing the free molecule, so a lower form may lie behind a barrier. A path may pass through such a form, and the values still count from the given one.", "the_layer_alone_in_rev-vdW-DF2": {"copies_by_their_bonds": {"N to 3 Mo": 8, "N to 4 Mo": 4}}, "search": "The learned potential PET-MAD began 18 scans and 40 guesses with the bonds half made, tried tops in 64 further arrangements of the spectators, and refined the lowest. DFT tried 1 of its lowest paths, and a lower one may exist. Moves between sites, of the spectators too, are taken to be faster than the step.", "known_errors": ["Against 15 barriers of small molecules on Ru, Rh, Ir and NiAl, derived from measurements (three are those of functionals that match molecular beams, one of them RPBE), the mean absolute error was 0.41 eV (46% of the mean size) in rev-vdW-DF2, 0.50 (55%) in r²SCAN+rVV10, 0.35 (39%) in optB88-vdW and 0.16 (18%) in RPBE. On average rev-vdW-DF2 put the 7 from the gas 0.56 eV (77%) too low, the 5 splittings on the surface 0.29 eV (31%) too low and the 3 recombinations 0.28 eV (22%) too high. In rev-vdW-DF2, 29 differences between them of over 0.2 eV (0.87 on average) were 58% off, and 86% had the right sign. So rev-vdW-DF2 missed our pass mark (0.2 eV and 25%, with differences under 50% off and 85% right in sign). RPBE met it. Trends between faces are barely tested. No measured case had a halogen, a precursor or a large ligand, or was on Mo or a silicide.", "In all 26 whole reactions that were checked against tabulated enthalpies (of metal halides, carbonyls and RuO₄), all four methods put the way from the gaseous precursor to the film too far uphill, by a mean 1.6 to 1.9 eV a molecule (47% to 57% of the mean size). Their spread doesn't show this error, and how it's shared among the steps is unknown.", "That check is of clean faces. Among spectators only two values were checked, water's binding among O on Ru and CO's barrier to burning among O on Rh (with 0.44 of a layer, against the measured 0.5), and the mean absolute error was 0.18 eV (20% of the mean size) in rev-vdW-DF2, 0.33 (37%) in r²SCAN+rVV10, 0.18 (21%) in optB88-vdW and 0.27 (30%) in RPBE. These are too few for a pass.", "A lower arrangement may exist. A fragment that is no step's reactant has seldom had such a start.", "Of 161 random states and tops on covered faces, a search twice as long from another seed found one lower by over 0.1 eV for 29 (18%), by 1.12 eV at most, and only a higher one for 25. It found one for 1 of the 2 that had none.", "In 14 random cases with no spin in the narrower cells, VASP's r²SCAN+rVV10 gave the saddles' heights over their two ends within 0.008 eV of this program's on average (1.0% of their mean size), and 0.04 eV at worst."], "outcome": "The top is a saddle that was converged on DFT's forces, with a negative curvature along its mode. DFT relaxations from its two sides gave the structures before and after it. Those could stop at 0.05 eV/Å, so either may be a shelf and no true minimum.", "top_above_the_reactants_eV": {"covered": {"rev-vdW-DF2": 0.03, "r²SCAN+rVV10": 0.01, "optB88-vdW": 0.02, "RPBE": 0.03, "range": "0.02 eV, of values near zero (0.02 eV without RPBE)"}, "clean": {"rev-vdW-DF2": 0.17, "r²SCAN+rVV10": 0.18, "optB88-vdW": 0.17, "RPBE": 0.16}}, "top_above_the_free_molecule_eV": {"covered": {"rev-vdW-DF2": -3.1, "r²SCAN+rVV10": -3.08, "optB88-vdW": -3.04, "RPBE": -0.75, "range": "2.35 eV, 94% of their mean size (0.06 eV without RPBE)", "signs": "agree"}, "clean": {"rev-vdW-DF2": -5.58, "r²SCAN+rVV10": -5.73, "optB88-vdW": -5.47, "RPBE": -3.43}}, "rise_of_the_top_from_the_clean_face_eV": {"rev-vdW-DF2": 2.48, "r²SCAN+rVV10": 2.65, "optB88-vdW": 2.44, "RPBE": 2.68, "range": "0.24 eV, 9% of their mean size (0.21 eV without RPBE)", "signs": "agree"}, "entrance": "PET-MAD pressed the molecule through the layer onto the slab and lifted it off in several ways, and DFT relaxed only the highest point of the lowest one or two, with the height of its centre held and springs that keep its bonds from stretching far, which can raise it. A point whose layer then moved by over 0.8 Å is passed over, so the easiest way in may be lower. It lay 4.6 Å from the slab, and at -0.70 eV against the free molecule in rev-vdW-DF2. So no clear barrier over the gas was seen, but the potential may hide one further in.", "rates": {"about": "By transition-state theory, at kT/h over the highest in free energy of the top and the two sides, with no tunnelling, diffusion or count of equivalent paths. Where two fragments meet, a constant is per site, and is to be multiplied by both coverages. The adsorbate's atoms vibrate harmonically on a rigid slab, with imaginary modes and those under 50 cm⁻¹ raised to that, which understates the entropy of what is loosely bound. They leave out the layer's own vibrations and the entropy of its arrangements. The products apart have no energy here, so no rise to them is counted.", "°C": [200, 300, 400], "forward": {"rev-vdW-DF2_zero_point_change_to_the_top_eV": -0.01, "rev-vdW-DF2_prefactor_over_the_top_at_300_°C_per_s": "3.2e+12", "log10_rate_constant_per_s": {"rev-vdW-DF2": [12.3, 12.3, 12.4], "r²SCAN+rVV10": [12.5, 12.5, 12.5], "optB88-vdW": [12.4, 12.4, 12.4], "RPBE": [12.2, 12.3, 12.3], "range": [0.3, 0.2, 0.2], "range_without_RPBE": [0.2, 0.2, 0.1]}}, "from_the_gas": {"about": "Of an ideal gas that is trapped at every collision, and then either leaves or takes this step, on 15 sites a nm². It assumes a free way to where the path begins, which may be a ready hole in the layer, so the real chance may be orders of magnitude lower.", "collisions_per_site_and_s_at_10_Pa": [5200.0, 4800.0, 4400.0], "log10_chance_per_collision_if_the_way_in_is_free": {"rev-vdW-DF2": [0.0, 0.0, 0.0], "r²SCAN+rVV10": [0.0, 0.0, 0.0], "optB88-vdW": [0.0, 0.0, 0.0], "RPBE": [0.0, -0.4, -1.0], "range": [0.0, 0.4, 1.0], "range_without_RPBE": [0.0, 0.0, 0.0]}}}, "in_rev-vdW-DF2": {"apart": {"MoCl4*": "Mo to 3 Mo; Cl to 1 Mo (×2); Mo to a spectator's N"}, "along_the_path": {"before": {"eV_against_the_top_on_the_structures_mesh": -0.03, "parting_Mo1–Cl4_Å": 2.66, "bonded": "Mo to 3 Mo; Cl to 1 Mo (×2); Mo to a spectator's N"}, "top": {"eV_against_the_top_on_the_structures_mesh": 0.0, "parting_Mo1–Cl4_Å": 3.0, "bonded": "Mo to 3 Mo; Cl to 1 Mo (×2); Mo to a spectator's N"}, "after": {"eV_against_the_top_on_the_structures_mesh": -0.48, "parting_Mo1–Cl4_Å": 4.51, "bonded": "Mo to 4 Mo; Cl to 1 Mo; Cl to 3 Mo; Mo to a spectator's N"}}, "at_the_top": {"bonds_to_the_slab_Å": {"Mo1–Mo(s)": [2.62, 2.88, 2.9], "Cl2–Mo(s)": [2.63], "Cl4–Mo(s)": [2.49]}, "own_bonds_Å": {"Mo1–Cl2": 2.42, "Mo1–Cl3": 2.44, "Mo1–Cl5": 2.41}, "bader_charge_e": -1.08, "bader_charges_e": {"Mo1": 1.19, "Cl2": -0.55, "Cl3": -0.58, "Cl4": -0.56, "Cl5": -0.57}, "work_function_eV": {"the_layer_alone": 2.9, "with_it": 4.88}, "wavenumbers_cm-1": "73i 54 94 96 141 142 150 159 171 176 204 248 253 287 294", "to_the_nearest_spectators_Å": ["Mo1–N(l) 2.16", "Cl5–H(l) 2.33", "Cl4–N(l) 2.88"], "structure_Å": "Mo1 0.00 0.00 2.21; Cl2 1.25 -2.05 2.54; Cl3 -1.60 0.37 4.02; Cl4 -0.52 2.95 2.32; Cl5 1.71 0.85 3.67; Mo(s) -0.67 -1.71 -0.04; Mo(s) -1.58 0.87 -0.03; Mo(s) 1.19 0.74 0.00; Mo(s) 2.11 -1.88 0.07; Mo(s) 0.30 3.29 0.00; N(l) -1.84 -0.70 1.32; H(l) 2.10 2.37 1.95; N(l) -2.92 1.82 1.19"}}, "notes": ["Where a top lies below the reactants or the products, the barrier is only the rise to the higher of those."], "doubts": ["Some of these results are doubtful; see the notes after them."], "notes_on_the_results": {"doubts": ["In rev-vdW-DF2 1 of 5 starts of MoCl4* didn't stay as they were. The lowest of those became MoCl3* + Cl*, 0.45 eV below the given state, which may be short-lived.", "In rev-vdW-DF2 4 of 5 starts of MoCl4* on the clean face didn't stay as they were. The lowest of those became MoCl2* + 2 Cl*, 0.98 eV below the given state, which may be short-lived.", "On PET-MAD 63 of 64 starts of MoCl4* on the clean face broke up, so it may split as it lands. Its state is only the lowest that stayed whole."]}, "run_times": ["a search for a fragment's layers with the learned potential PET-MAD (100 atoms): 1,037 s on 16 vCPUs (AMD EPYC).", "anneals by molecular dynamics, and relaxations with a learned potential, and not DFT (88 atoms): 86 s on one shared H100.", "relaxations with a learned potential, and not DFT (88 atoms): 1 s on one shared H100.", "rev-vdW-DF2 relaxation of a slab in our DFT code, 4 runs (88 atoms): 40 to 48 s each on 16 vCPUs (AMD EPYC).", "rev-vdW-DF2 single point on a slab in our DFT code, with a search for lower electronic states, 4 runs (88 to 93 atoms): 22 to 799 s each on 16 vCPUs (AMD EPYC, Intel Xeon).", "a search for a fragment's poses with the learned potential PET-MAD (69 atoms): 373 s on 16 vCPUs (AMD EPYC).", "a search for a step's saddles with the learned potential PET-MAD, 2 runs (69 to 93 atoms): 458 to 881 s each on 16 vCPUs (AMD EPYC, Intel Xeon).", "a search for a fragment's poses among spectators with the learned potential PET-MAD (93 atoms): 808 s on 16 vCPUs (Intel Xeon).", "rev-vdW-DF2 search for a saddle and its ends in our DFT code, with the learned potential PET-MAD choosing the steps (93 atoms): 475 s on 16 vCPUs (AMD EPYC).", "r²SCAN+rVV10 single point on a slab in our DFT code, with a search for lower electronic states, 2 runs (88 to 93 atoms): 134 to 491 s each on 16 vCPUs (AMD EPYC).", "optB88-vdW single point on a slab in our DFT code, with a search for lower electronic states, 2 runs (88 to 93 atoms): 40 to 128 s each on 16 vCPUs (AMD EPYC, Intel Xeon).", "RPBE single point on a slab in our DFT code, with a search for lower electronic states, 2 runs (88 to 93 atoms): 44 to 52 s each on 16 vCPUs (AMD EPYC).", "rev-vdW-DF2 force constants of an adsorbate by finite differences in our DFT code (93 atoms): 985 s on 16 vCPUs (Intel Xeon)."]}